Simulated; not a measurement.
{"formula": "V5Cr", "space_group": "Cmmm", "property": "magnetic moments under pressure", "method": {"name": "r²SCAN, from cells of slightly less and more volume with the shape and atoms relaxed, at 0 K", "program": "dft", "known_error": "In our tests of r²SCAN on three strongly magnetic metals, the net moment's fall with pressure was within 12% of the measured one in two of them, but three times too small in YFe₂, and in 29 crystals whose d ln m/d ln V was 1 or more, another meta-GGA found no magnetic order in half, and typically differed by a factor of two in the rest."}, "notes": ["The remaining notes are on the crystal's structure and ground state.", "r²SCAN puts the magnetic metals Cr, Fe and Co too low in energy beside many of their compounds, so one that has been made can seem unstable, most of all where that element is among its competing phases.", "r²SCAN can give a metal moments that are too large, or that the real one lacks, and can choose the wrong order."], "caution": "The crystal's structure or ground state is in some doubt; see the notes after the results.", "values": {"log_moment_slope_with_log_volume": 22.3, "hydrostatic_bulk_modulus_GPa": 162}, "structure": {"cell": {"a": 4.077, "b": 8.896, "c": 4.282}, "sites": [["V", "2a", 0, 0, 0], ["V", "4i", 0, 0.3358, 0], ["V", "4j", 0, 0.1617, 0.5], ["Cr", "2c", 0.5, 0, 0.5]], "relaxed_in": "r²SCAN", "starting_structure": "a calculated one from the Alexandria database"}, "ground_state": {"method": "r²SCAN", "program": "dft", "energy_above_hull_meV_per_atom": 20, "magnetic_order": "ferrimagnetic", "kind_of_order_is_decided_in_this_method": false}, "notes_on_the_results": {"notes": ["With 2% less and more volume (steps of 0.02 in ln V), and the shape and atoms relaxed, in the same magnetic order, the pressure changes by +3.55 and −2.95 GPa, which is a bulk modulus of 162 GPa. Each 1% of volume changes a by 0.40%, b by 0.24% and c by 0.36%.", "The integral of the spin density's size, which is 0.39 μB per atom, changes by −44.12% when squeezed and by +45.09% when stretched, so d ln m/d ln V is 22.30. The net moment changes by −0.297 and +0.145 μB per formula unit.", "The remaining notes are on the crystal's structure and ground state.", "The magnetic order is undecided, since the lowest states are too close to rank with confidence."]}, "run_times": {"this_property": ["r²SCAN relaxation in a fixed cell, 10 runs (6 atoms, 1,152 k-points, spin-polarised): from 16 s (1 step) to 49 s (3 steps) on 16 vCPUs (Intel Xeon), summing to 4.7 min."]}}